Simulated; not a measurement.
{"formula": "HfCuAu2", "space_group": "Pmmn", "property": "relaxed structure and formation energy", "method": {"name": "r²SCAN", "program": "our DFT code", "known_error": "On alloys and other crystals with few anions or none in our tests, it missed measured formation enthalpies by 0.05 eV per atom and volumes by 1.5% on average. Its competing phases and elements may have used any of our builds. Put on one zero, their energies agreed within 0.13 meV per atom in nine of ten, but about one magnetic run in fifty ended in another state."}, "notes": ["A learned potential took the relaxation's first steps, and DFT finished it. No distortion of lower symmetry was looked for, except any that an order of spins or orbitals brings, so the crystal may be unstable against one.", "The values with spin–orbit coupling rest on a further run, with no atom moved. All the others leave it out. In our tests on six compounds, our DFT code and VASP differed by 0.01 eV per atom on average in the coupling's effect on the formation energy.", "The hull is built from a list of measured and predicted phases of these elements, in the same method. Most of those were relaxed by a learned potential and then loosely by DFT, which in a few left the potential's cell as it was.", "In our tests the cohesive energies of 22 transition metals missed by 0.4 eV per atom on average, and a compound carries its elements' errors in proportion.", "The states at the Fermi level are averaged over about 0.1 eV.", "The formation energy is relative to hcp Hf, fcc Cu and fcc Au.", "Our list of phases has no other structure of this formula, so none was compared."], "values": {"formation_energy_eV_per_atom": -0.413, "energy_above_hull_meV_per_atom": 42, "cohesive_energy_eV_per_atom": 4.69, "band_gap_eV": 0.0, "states_at_fermi_level_per_eV_per_atom": 0.4, "unenhanced_sommerfeld_coefficient_mJ_per_K2_per_mol_of_atoms": 0.93, "density_g_per_cm3": 15.76, "volume_Å3_per_atom": 16.75, "magnetic_order": "none", "formation_energy_with_spin_orbit_eV_per_atom": -0.44, "band_gap_with_spin_orbit_eV": 0.0, "states_at_fermi_level_with_spin_orbit_per_eV_per_atom": 0.39, "dimensions_of_bonding": 3, "is_polar": false, "nearest_neighbours_Å": {"Hf–Au": 2.77, "Cu–Au": 2.79}, "neighbours": {"Hf": "8 Au (2 at 2.77, 4 at 2.87 and 2 at 2.89 Å) and 4 Cu (2 at 2.85 and 2 at 3.00 Å) [anticuboctahedron]", "Cu": "8 Au (4 at 2.79 and 4 at 2.89 Å) and 4 Hf (2 at 2.85 and 2 at 3.00 Å) [anticuboctahedron]", "Au": "4 Hf (1 at 2.77, 2 at 2.87 and 1 at 2.89 Å), 4 Cu (2 at 2.79 and 2 at 2.89 Å) and 4 Au (2 at 2.89, 1 at 2.92 and 1 at 3.08 Å) [anticuboctahedron]"}, "lowest_mixture_of_other_formulas": [{"formula": "HfAu2", "space_group": "I4/mmm", "share_of_atoms": 0.375, "formation_energy_eV_per_atom": -0.596, "structure_is_from": "the Materials Project"}, {"formula": "HfCu4Au", "space_group": "F-43m", "share_of_atoms": 0.375, "formation_energy_eV_per_atom": -0.281, "structure_is_from": "OQMD"}, {"formula": "HfAu3", "space_group": "Pmmn", "share_of_atoms": 0.25, "formation_energy_eV_per_atom": -0.505, "structure_is_from": "the Materials Project"}], "energy_above_that_mixture_meV_per_atom": 42}, "structure": {"origin_choice": 2, "cell": {"a": 4.698, "b": 6.001, "c": 4.753}, "sites": [["Hf", "2a", 0.25, 0.25, 0.1632], ["Cu", "2b", 0.25, 0.75, 0.1772], ["Au", "4e", 0.25, 0.5065, 0.6777]], "relaxed_in": "r²SCAN", "before_relaxation": {"source": "a calculated one from the Open Quantum Materials Database", "space_group": "Pmmn", "origin_choice": 2, "cell": {"a": 4.737, "b": 6.05, "c": 4.797}, "sites": [["Hf", "2a", 0.25, 0.25, 0.1641], ["Cu", "2b", 0.25, 0.75, 0.1766], ["Au", "4e", 0.25, 0.5058, 0.6793]]}}, "notes_on_the_results": {"notes": ["No lower state came from starting with parallel or opposed spins."]}, "run_times": {"relaxation_and_ground_state": ["The learned potential PET-MAD, first guess at the structure, which DFT may not use (8 atoms): 11 s on 4 vCPUs (AMD EPYC).", "Our DFT code, r²SCAN single point, 9 runs (8 atoms): from 12 s (72 k-points, spin-polarised) to 31 s (240 k-points, spin-polarised, light settings) on 4 vCPUs (AMD EPYC), summing to 3.0 min.", "Our DFT code, r²SCAN single point, 4 runs (16 atoms, spin-polarised, light settings): from 10 s (120 k-points) to 19 s (128 k-points) on 16 vCPUs (AMD EPYC), summing to 57 s.", "Our DFT code, r²SCAN relaxation (8 atoms, 300 k-points, 6 steps): 13 s on 16 vCPUs (AMD EPYC).", "Our DFT code, r²SCAN single point with band energies (8 atoms, 350 k-points, bands at 300 k-points): 9 s on 16 vCPUs (AMD EPYC).", "Our DFT code, r²SCAN single point with density of states (8 atoms, 180 k-points, 1,440-point k-mesh for the density of states): 12 s on 16 vCPUs (AMD EPYC).", "Our DFT code, r²SCAN+SOC single point with density of states (8 atoms, 180 k-points, 1,440-point k-mesh for the density of states): 36 s on 16 vCPUs (AMD EPYC).", "Together these used 46 vCPU-minutes."]}}